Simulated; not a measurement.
{"formula": "CdGaF5·7H2O", "space_group": "P-1", "property": "orbital make-up of the electronic states", "method": {"name": "r²SCAN+rVV10, with Löwdin's projections of the states", "program": "our DFT code", "known_error": "In our tests on 61 crystals, our DFT code and VASP agreed within 0.05 eV on a centre and 1 point on a share nine times in ten, but another choice of orbitals often changes a share by 10 to 60% of itself, and typically moves a centre by 0.1 eV, or by 0.3 for an early metal's d and 0.7 for a metal's p."}, "notes": ["Our DFT code projects the states on free atoms' orbitals, made orthogonal by Löwdin's method, and our own script averages over energy, so counts and shares are approximate.", "A shell's centre is the mean energy of the middle 80% of its filled states, over all its element's atoms, and its marks are the means around their 10% and 90% points. Its count includes its share of the bonds, so a formally empty shell has one too.", "What a shell has below the lowest energy that is counted, as in the 2s bands of N, O and F, is left out, so its count can be short.", "In our tests against measurement (in arXiv:1505.05245 and arXiv:2007.11150), r²SCAN put the d states of Zn and Cd 1.6 to 3.2 eV too high.", "Energies are from the valence-band top, and states are counted down to −12 eV, or −17 for Cd 4d and Ga 4s. A shell may have gaps between its marks, so its centre is a mean and needn't be a level. Weight in a distant band can pull a mark far out, and the centre too.", "The shares of the highest filled and the lowest empty state are means over any states that are degenerate with them. Those within 0.3 eV can differ, since a flatter band nearby can outweigh that state.", "The remaining notes are on the crystal's structure and ground state.", "In a crystal of molecules, the gap in r²SCAN+rVV10 was typically 35 to 45% narrower than by G₀W₀ in our tests."], "caution": "Some of these results are doubtful; see the notes after them.", "structure": {"cell": {"a": 5.809, "b": 9.279, "c": 9.827, "alpha": 106.4, "beta": 101.6, "gamma": 95.22}, "sites": [["Cd", "2i", 0.0857, 0.3236, 0.254], ["Ga", "2i", 0.4504, 0.1785, 0.7543], ["O", "2i", 0.0222, 0.7562, 0.5613], ["O", "2i", 0.1216, 0.9012, 0.894], ["O", "2i", 0.1529, 0.392, 0.0621], ["O", "2i", 0.2686, 0.5392, 0.4352], ["O", "2i", 0.2761, 0.5885, 0.7947], ["O", "2i", 0.2641, 0.8266, 0.3286], ["O", "2i", 0.4319, 0.23, 0.2961], ["H", "2i", 0.1155, 0.8572, 0.5839], ["H", "2i", 0.1218, 0.2524, 0.5148], ["H", "2i", 0.1085, 0.8294, 0.2677], ["H", "2i", 0.137, 0.9963, 0.8709], ["H", "2i", 0.1779, 0.316, 0.977], ["H", "2i", 0.1813, 0.6213, 0.4741], ["H", "2i", 0.2433, 0.4899, 0.071], ["H", "2i", 0.2402, 0.9166, 0.9852], ["H", "2i", 0.2878, 0.9067, 0.423], ["H", "2i", 0.2985, 0.4837, 0.7484], ["H", "2i", 0.3306, 0.6103, 0.9009], ["H", "2i", 0.412, 0.5907, 0.422], ["H", "2i", 0.4287, 0.1241, 0.2381], ["H", "2i", 0.4538, 0.7089, 0.7347], ["F", "2i", 0.1635, 0.1699, 0.8222], ["F", "2i", 0.289, 0.0159, 0.5869], ["F", "2i", 0.3524, 0.3175, 0.6525], ["F", "2i", 0.4077, 0.6523, 0.0829], ["F", "2i", 0.4345, 0.9509, 0.1419]], "relaxed_in": "r²SCAN+rVV10", "starting_structure": "a measured one from the Crystallography Open Database"}, "values": {"filled_shells": {"Cd 4d": {"electrons_per_atom": 10.0, "centre_eV": -5.05, "lower_mark_eV": -6.0, "upper_mark_eV": -2.6}, "Ga 4s": {"electrons_per_atom": 0.4, "centre_eV": -6.01, "lower_mark_eV": -7.1, "upper_mark_eV": -4.8}, "Ga 4p": {"electrons_per_atom": 0.6, "centre_eV": -3.88, "lower_mark_eV": -5.4, "upper_mark_eV": -2.6}, "O 2p": {"electrons_per_atom": 5.1, "centre_eV": -3.22, "lower_mark_eV": -6.8, "upper_mark_eV": -0.4}, "H 1s": {"electrons_per_atom": 0.3, "centre_eV": -6.32, "lower_mark_eV": -7.2, "upper_mark_eV": -3.7}, "F 2p": {"electrons_per_atom": 5.6, "centre_eV": -2.39, "lower_mark_eV": -4.7, "upper_mark_eV": -1.4}}, "shares_within_0.3_eV_of_the_valence_band_top_percent": {"O 2p": 90, "Cd 4d": 6, "F 2p": 2, "the rest": 1}, "shares_within_0.3_eV_of_the_conduction_band_bottom_percent": {"H 1s": 35, "Ga 4s": 12, "O 2p": 2, "F 2p": 1, "Ga 4p": 1, "the rest": 49}, "shares_of_the_highest_filled_state_percent": {"O 2p": 93, "Cd 4d": 5, "F 2p": 1, "the rest": 1}, "shares_of_the_lowest_empty_state_percent": {"H 1s": 37, "Ga 4s": 12, "O 2p": 1, "F 2p": 1, "the rest": 49}}, "ground_state": {"method": "r²SCAN+rVV10", "program": "our DFT code", "energy_above_hull_meV_per_atom": 0, "magnetic_order": "none"}, "notes_on_the_results": {"notes": ["The rest of the states lies in shells that aren't named, such as most elements' outer s, or in no orbital, as between the atoms. At the conduction-band bottom it is so large that the named shells are a poor description. Most metals' empty p shells aren't projected on, so their neighbours' counts and shares take in part of that weight."]}, "run_times": {"this_property": ["Our DFT code, r²SCAN+rVV10 single point with density of states (56 atoms, 45 k-points, 420-point k-mesh for the density of states): 1.9 min on 16 vCPUs (Intel Xeon)."]}}